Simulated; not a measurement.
{"formula": "Cs3NpCl8", "space_group": "Cc", "property": "relaxed structure and formation energy", "method": {"name": "r²SCAN+U (U = 1 eV on Np)", "program": "dft", "known_error": "On 18 oxides and halides of Np and Pu in our tests, each left out of the fit of its elements' energies, it missed measured formation enthalpies by 0.04 eV per atom on average, but, partly against estimated enthalpies, it put some halides 0.05 to 0.27 too low."}, "notes": ["A learned potential took the relaxation's first steps, and DFT finished it. No distortion of lower symmetry was looked for, except any that an order of spins or orbitals brings, so the crystal may be unstable against one.", "The values with spin–orbit coupling rest on a further run, with no atom moved and the spins started along c. All the others leave it out.", "The hull is built from a list of measured and predicted phases of these elements, in the same method. Most of those were relaxed by a learned potential and then loosely by DFT, which in a few left the potential's cell as it was.", "The energies of the metals with a U, and of O₂, F₂ and Cl₂, each have a shift that is fitted to measured formation enthalpies.", "In our tests on halides, partly against estimated enthalpies, the method favoured trivalent Np too much, by up to 0.25 eV per atom, which bears on the energy above the hull.", "A label such as Cs1 counts that element's sites, in the structure's order.", "The formation energy is relative to bcc Cs, Np's fitted energy and Cl₂'s fitted energy.", "Our list of phases has no other structure of this formula, so none was compared.", "The moments on neptunium are the spins alone, without the orbital moment, which opposes the spin and is usually as large or larger. The real moments on neptunium, and their order, may be quite different, or they may vanish.", "Neptunium has no stable isotope, so this crystal is radioactive.", "The formation energy isn't corrected for spin–orbit coupling.", "In our tests on NpO₂ and PuO₂, the gap in r²SCAN+U was 0.9 to 1.4 eV too narrow (against the measured gaps in McCleskey et al., J. Appl. Phys. 113, 013515, 2013).", "r²SCAN+U can choose the wrong magnetic order, or give one to a crystal that really has none."], "caution": "Some of these results are doubtful; see the notes after them.", "values": {"formation_energy_eV_per_atom": -2.004, "energy_above_hull_meV_per_atom": 107, "band_gap_eV": 0.45, "gap_is_direct": true, "least_direct_gap_eV": 0.45, "density_g_per_cm3": 3.68, "volume_Å3_per_atom": 34.56, "magnetic_order": "ferromagnetic", "kind_of_order_is_decided_in_this_method": false, "net_moment_μB_per_formula_unit": 2.0, "band_gap_with_spin_orbit_eV": 0.52, "dimensions_of_bonding": 3, "is_polar": true, "nearest_neighbours_Å": {"Np–Cl": 2.58, "Cs–Cl": 3.37}, "neighbours": {"Cs1": "8 Cl at 3.37 to 3.87 Å [2 more Cl at 4.49 to 4.52 Å]", "Cs2": "10 Cl at 3.44 to 3.85 Å", "Cs3": "10 Cl at 3.39 to 4.29 Å", "Np": "7 Cl at 2.58 to 2.79 Å", "Cl1": "1 Np at 2.64 Å and 3 Cs (1 at 3.57, 1 at 3.63 and 1 at 4.21 Å)", "Cl2, Cl3, Cl5 and Cl7": "1 Np at 2.58 to 2.79 Å and 3 Cs at 3.37 to 3.79 Å", "Cl4": "6 Cs at 3.51 to 3.58 Å", "Cl6": "1 Np at 2.59 Å and 3 Cs (1 at 3.59, 1 at 3.81 and 1 at 3.85 Å)", "Cl8": "1 Np at 2.58 Å and 4 Cs at 3.65 to 4.29 Å"}, "lowest_mixture_of_other_formulas": [{"formula": "Cs2NpCl6", "space_group": "P-3m1", "share_of_atoms": 0.75, "formation_energy_eV_per_atom": -2.292, "structure_is_by_analogy": true}, {"formula": "CsCl3", "space_group": "Pnma", "share_of_atoms": 0.167, "formation_energy_eV_per_atom": -1.233, "structure_is_by_analogy": true}, {"formula": "CsCl", "space_group": "Pm-3m", "share_of_atoms": 0.083, "formation_energy_eV_per_atom": -2.236, "structure_is_from": "the Materials Project"}], "energy_above_that_mixture_meV_per_atom": 107}, "structure": {"cell": {"a": 10.349, "b": 17.962, "c": 8.93, "beta": 92.23}, "sites": [["Cs", "4a", 0, 0.0763, 0], ["Cs", "4a", 0.0388, 0.4227, 0.4742], ["Cs", "4a", 0.2682, 0.3472, 0.9853], ["Np", "4a", 0.2732, 0.1664, 0.558], ["Cl", "4a", 0.0636, 0.2399, 0.6307], ["Cl", "4a", 0.0969, 0.1055, 0.3853], ["Cl", "4a", 0.2562, 0.1678, 0.8688], ["Cl", "4a", 0.272, 0.4994, 0.2358], ["Cl", "4a", 0.28, 0.2818, 0.3861], ["Cl", "4a", 0.2951, 0.0306, 0.6512], ["Cl", "4a", 0.4351, 0.1138, 0.3698], ["Cl", "4a", 0.4836, 0.2253, 0.6662]], "relaxed_in": "r²SCAN+U (U = 1 eV on Np)", "before_relaxation": {"source": "a calculated one from the Alexandria database", "space_group": "P6_3mc", "cell": {"a": 10.462, "c": 9.201}, "sites": [["Cs", "6c", 0.1533, 0.8467, 0], ["Np", "2b", "1/3", "2/3", 0.4299], ["Cl", "2a", 0, 0, 0.2534], ["Cl", "2b", "1/3", "2/3", 0.125], ["Cl", "6c", 0.2209, 0.7791, 0.6046], ["Cl", "6c", 0.4695, 0.5305, 0.3405]]}}, "notes_on_the_results": {"notes": ["Another state ties with parallel spins, which are shown by convention.", "The crystal's relaxation began in space group P6_3mc with 24 atoms in the primitive cell, and didn't keep that symmetry.", "The magnetic order is undecided, since the lowest states are too close to rank with confidence. The spins lie 7.3 Å or more apart and hardly couple, so they would be paramagnetic at all but the lowest temperatures.", "Occupations of the f shells' natural orbitals, out of 1 for each spin, with U = 1 eV on Np: Np, majority 1.00 × 2, 0.38, 0.31, 0.15, 0.12, 0.10 and minority 0.18, 0.12, 0.11, 0.08, 0.07, 0.04 × 2. These 5f orbitals are found without spin–orbit coupling, which would mix them, so the real states are combinations of them.", "The electrons with a U may settle in several states, and this is the lowest that a search found in this cell. The orbitals with a U have less symmetry than the starting structure, and the atoms were free to follow. An order of f orbitals can distort a crystal far more here than it really does.", "The band gap is direct, at the zone-boundary point k = (0, 1, 0). Both edges of the gap belong to the majority spin. Here k is in the reciprocal axes of the conventional cell.", "Spin–orbit coupling changes the gap by at most a third, and on average narrows the direct gaps by under a third of the least one, so the bands are taken not to be inverted by it."]}, "run_times": {"relaxation_and_ground_state": ["The learned potential PET-OMat, first guess at the structure, which DFT may not use (24 atoms): 11 s on 4 vCPUs (AMD EPYC).", "r²SCAN+U single point, 9 runs (24 atoms): from 42 s (8 k-points, spin-polarised, light settings) to 12 min (3×3×3 k-mesh, spin-polarised) on 4 vCPUs (Intel Xeon), summing to 26 min.", "r²SCAN+U single point, 24 runs (spin-polarised): from 57 s (24 atoms, 12 k-points) to 48 min (48 atoms, 32 k-points) on 16 vCPUs (Intel Xeon), summing to 2.5 h.", "r²SCAN+U search for the lowest filling of the orbitals, 3 runs (24 atoms, spin-polarised, light settings): from 1.9 min (6 k-points) to 29 min (2×2×2 k-mesh) on 4 vCPUs (Intel Xeon), summing to 37 min.", "r²SCAN+U single point, with its SCF unconverged, 2 runs (24 atoms, 3×3×3 k-mesh, spin-polarised): 21 to 22 min each on 4 vCPUs (Intel Xeon).", "r²SCAN+U relaxation, 2 runs (24 atoms, 36 k-points, spin-polarised): 32 min (9 steps) and 39 min (17 steps) on 16 vCPUs (Intel Xeon).", "r²SCAN+U single point with band energies, 4 runs (24 atoms, spin-polarised): from 2.1 min (16 k-points, bands at 12 k-points) to 7.9 min (64 k-points, bands at 80 k-points) on 16 vCPUs (Intel Xeon), summing to 20 min.", "r²SCAN+U+SOC single point with band energies (24 atoms, 16 k-points, bands at 12 k-points): 14 min on 16 vCPUs (Intel Xeon).", "r²SCAN+U+SOC single point with band energies (24 atoms, 16 k-points, with a search for the band edges over many further k-points): 43 min on 32 vCPUs (Intel Xeon).", "Together these used 99 vCPU-hours."]}}